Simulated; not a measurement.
{"formula": "Hf2AuB2", "space_group": "Cmmm", "property": "plasma frequency and Fermi velocity", "method": {"name": "r²SCAN", "program": "The DFT code and BoltzTraP2 26.3.1", "known_error": "In our tests on 28 metals, its plasma frequencies missed the measured ones by 13% in the median and were mostly too high, most of all in the magnets Fe and FeSn, at 1.7 and 2.6 times the measured."}, "notes": ["BoltzTraP2 interpolated the bands from 484 irreducible k-points. The sums over the Fermi surface are at 300 K, without spin–orbit coupling. The plasma frequency is Drude's, unscreened. All electrons are taken to have one mean free path λ, which isn't calculated. Correlations that make electrons heavier are left out."], "values": {"plasma_frequency_eV": 5.6, "rms_fermi_velocity_1e5_m_per_s": 6.74, "resistivity_times_mean_free_path_1e-16_ohm_m2": 11.0, "lowest_plasma_frequency_eV": 4.88, "highest_plasma_frequency_eV": 5.95, "resistivity_times_mean_free_path_along_best_axis_1e-16_ohm_m2": 9.82, "resistivity_times_mean_free_path_along_worst_axis_1e-16_ohm_m2": 13.4}, "structure": {"cell": {"a": 3.134, "b": 12.844, "c": 3.412}, "sites": [["Hf", "4i", 0, 0.1442, 0], ["Au", "2c", 0.5, 0, 0.5], ["B", "4j", 0, 0.2797, 0.5]], "relaxed_in": "r²SCAN", "starting_structure": "a calculated one from the Open Quantum Materials Database"}, "ground_state": {"method": "r²SCAN", "program": "dft", "energy_above_hull_meV_per_atom": 79, "magnetic_order": "none"}, "notes_on_the_results": {"notes": ["The plasma frequency is 5.95 eV along c, 5.91 along a and 4.88 along b, with a root mean square of 5.60. On their own k-mesh, these sums have 0.36 states per eV and atom at the Fermi level.", "The resistivity times λ is 9.82 × 10⁻¹⁶ Ω m² along c, 10.5 along a and 13.4 along b, with a harmonic mean of 11.0."]}, "run_times": {"this_property": ["r²SCAN single point with band energies, 3 runs (5 atoms, 630 k-points): from 11 s (bands at 192 k-points) to 12 s (bands at 320 k-points) on 4 vCPUs (AMD EPYC), summing to 35 s.", "BoltzTraP2, band interpolation and Boltzmann transport, 2 runs (5 atoms, 4 bands): 11 s (192 irreducible k-points) and 11 s (484 irreducible k-points) on 4 vCPUs (Intel Xeon).", "Together these used 3.8 vCPU-minutes."]}}